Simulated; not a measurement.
{"formula": "MgNi2Ga3", "space_group": "Cmcm", "property": "plasma frequency and Fermi velocity", "method": {"name": "r²SCAN", "program": "The DFT code and BoltzTraP2 26.3.1", "known_error": "In our tests on 28 metals, its plasma frequencies missed the measured ones by 13% in the median and were mostly too high, most of all in the magnets Fe and FeSn, at 1.7 and 2.6 times the measured."}, "notes": ["BoltzTraP2 interpolated the bands from 3600 irreducible k-points. The sums over the Fermi surface are at 300 K, without spin–orbit coupling. The plasma frequency is Drude's, unscreened. All electrons are taken to have one mean free path λ, which isn't calculated. Correlations that make electrons heavier are left out."], "values": {"plasma_frequency_eV": 5.29, "rms_fermi_velocity_1e5_m_per_s": 6.31, "resistivity_times_mean_free_path_1e-16_ohm_m2": 12.3, "lowest_plasma_frequency_eV": 4.12, "highest_plasma_frequency_eV": 6.19, "resistivity_times_mean_free_path_along_best_axis_1e-16_ohm_m2": 9.44, "resistivity_times_mean_free_path_along_worst_axis_1e-16_ohm_m2": 18.4}, "structure": {"cell": {"a": 8.665, "b": 8.105, "c": 5.082}, "sites": [["Mg", "4c", 0, 0.0958, 0.25], ["Ni", "8e", 0.2624, 0, 0], ["Ga", "4c", 0, 0.5025, 0.25], ["Ga", "8g", 0.1803, 0.7646, 0.25]], "relaxed_in": "r²SCAN", "starting_structure": "a calculated one from the Alexandria database"}, "ground_state": {"method": "r²SCAN", "program": "dft", "energy_above_hull_meV_per_atom": 80, "magnetic_order": "none"}, "notes_on_the_results": {"notes": ["The plasma frequency is 6.19 eV along b, 5.34 along a and 4.12 along c, with a root mean square of 5.29. On their own k-mesh, these sums have 0.40 states per eV and atom at the Fermi level.", "The resistivity times λ is 9.44 × 10⁻¹⁶ Ω m² along b, 11.9 along a and 18.4 along c, with a harmonic mean of 12.3."]}, "run_times": {"this_property": ["r²SCAN single point with band energies, 11 runs (12 atoms, 250 k-points): from 9 s (bands at 84 k-points) to 37 s (bands at 1,200 k-points) on 16 vCPUs (AMD EPYC), summing to 3.7 min.", "BoltzTraP2, band interpolation and Boltzmann transport, 4 runs (12 atoms, 6 bands): from 10 s (84 irreducible k-points) to 16 s (1,305 irreducible k-points) on 4 vCPUs (AMD EPYC), summing to 47 s.", "BoltzTraP2, band interpolation and Boltzmann transport (12 atoms, 6 bands, 3,600 irreducible k-points): 44 s on 32 vCPUs (AMD EPYC).", "Together these used 85 vCPU-minutes."]}}